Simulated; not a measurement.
{"formula": "Na2TlMoF6", "space_group": "P2_1/c", "property": "band gap", "method": {"name": "HSE06, without phonons or spin–orbit coupling", "program": "dft", "known_error": "In our one test on a magnet of a 4d or 5d metal HSE06's gap was about 2 eV wider than the measured one, and in 44 magnetic insulators of 3d metals it missed by 0.7 eV on average."}, "notes": ["The least direct gap is taken within one spin.", "Spin–orbit coupling, which is left out, may narrow this gap.", "In our tests on 202 insulators with thallium, it took 0.15 eV off the gap in the median, and up to 1.0.", "Excitations within a partly filled d shell can absorb light far below this gap.", "An atomic sphere holds only a third to three quarters of a 4d or 5d ion's spin.", "Coordinates of k are in the reciprocal axes of the conventional cell.", "The remaining notes are on the crystal's structure and ground state.", "The gap in r²SCAN+U may be too narrow, but a U on Mo or W can also open a gap in a crystal that is really a metal.", "r²SCAN+U can choose the wrong magnetic order, or give one to a crystal that really has none."], "caution": "The crystal's structure or ground state is in some doubt; see the notes after the results.", "values": {"band_gap_eV": 3.19, "gap_type": "indirect", "valence_top_at": "zone-boundary point k = (0.5, 0.5, −0.5)", "conduction_bottom_at": "zone-boundary point k = (0.5, 0, 0)", "least_direct_gap_eV": 3.3, "least_direct_gap_at": "zone-boundary point k = (0.5, 0, 0)", "band_gap_with_spin_orbit_eV": null, "sizes_of_the_largest_moments_within_atomic_spheres_μB": {"Mo": 1.72}}, "structure": {"cell": {"a": 5.892, "b": 6.289, "c": 10.266, "beta": 124.8}, "sites": [["Na", "4e", 0.2147, 0.0068, 0.7135], ["Tl", "2a", 0, 0, 0], ["Mo", "2d", 0.5, 0, 0.5], ["F", "4e", 0.1802, 0.1373, 0.4946], ["F", "4e", 0.1964, 0.7878, 0.3392], ["F", "4e", 0.4618, 0.1851, 0.3205]], "relaxed_in": "r²SCAN+U (U = 2.7 eV on Mo)", "starting_structure": "a calculated one from the Alexandria database"}, "ground_state": {"method": "r²SCAN+U", "program": "dft", "energy_above_hull_meV_per_atom": 46, "band_gap_eV": 3.12, "band_gap_with_spin_orbit_eV": 2.87, "magnetic_order": "ferromagnetic", "kind_of_order_is_decided_in_this_method": false}, "notes_on_the_results": {"notes": ["Both edges belong to the majority spin.", "HSE06 with spin–orbit coupling isn't set up here for magnets. The change that the coupling makes in r²SCAN+U would leave a gap of 2.95 eV, but what it does to this partly filled shell there needn't hold in HSE06.", "The remaining notes are on the crystal's structure and ground state.", "The crystal's relaxation moved far from the starting structure.", "The magnetic order is undecided, since the lowest states are too close to rank with confidence."]}, "run_times": {"this_property": ["HSE06 single point with band energies (20 atoms, 24 k-points, bands at 4 k-points, spin-polarised): 36 s on 16 vCPUs (Intel Xeon).", "PBEsol+U single point (20 atoms, 8 k-points, spin-polarised): 15 s on 4 vCPUs (Intel Xeon).", "HSE06 single point (20 atoms, 24 k-points, spin-polarised): 51 s on 16 vCPUs (Intel Xeon).", "Together these used 24 vCPU-minutes."]}}